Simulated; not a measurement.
{"formula": "KPdPS4", "space_group": "P4_2/mnm", "property": "refractive index and optical absorption", "method": {"name": "r²SCAN+rVV10 by independent particles, moved to HSE06's gap, without excitons, local fields, phonons or spin–orbit coupling", "program": "dft", "known_error": "In our tests on 54 crystals with direct gaps over 1.2 eV, it missed the refractive index measured below the gap by 3% on average, while Abbe numbers were about a quarter too high, and absorption near the edge was often only half the measured."}, "notes": ["The onsets share the error of HSE06's gap. In our tests on nine compounds of Pd, Pt or Ir without moments, none an oxide, fluoride or chloride, HSE06 missed the measured gap by 0.3 eV on average, either way.", "The remaining notes are on the crystal's structure and ground state.", "A real form can lie above another if it is made at high pressure or temperature. DFT can also misrank two forms, as r²SCAN puts rutile above anatase, and hcp Co above bcc.", "The gap in r²SCAN+rVV10 is typically 20 to 30% too narrow, by our tests."], "values": {"refractive_index_at_long_wavelengths": 2.1, "electronic_permittivity": 4.41, "refractive_index_at_589_nm": 2.21, "refractive_index_at_589_nm_by_polarisation": {"across c": 2.29, "along c": 2.03}, "birefringence_at_long_wavelengths": 0.204, "birefringence_at_589_nm": 0.261, "abbe_number": null, "onset_of_direct_absorption_at_1_per_μm_eV": 3.08, "onset_above_band_gap_eV": 0.44, "onset_of_direct_absorption_at_10_per_μm_eV": 3.39, "direct_absorption_at_589_nm_per_μm": 0, "efficiency_of_an_ideal_solar_cell_0.5_μm_thick_by_direct_absorption_percent": 3.5}, "structure": {"cell": {"a": 8.573, "c": 10.378}, "sites": [["K", "4d", 0, 0.5, 0.25], ["Pd", "2a", 0, 0, 0], ["Pd", "2b", 0, 0, 0.5], ["P", "4f", 0.2492, 0.2492, 0], ["S", "8i", 0.2288, 0.4873, 0], ["S", "8j", 0.1426, 0.1426, 0.1524]], "relaxed_in": "r²SCAN+rVV10", "starting_structure": "a calculated one from the Materials Project"}, "ground_state": {"method": "r²SCAN+rVV10", "program": "dft", "energy_above_hull_meV_per_atom": 8, "magnetic_order": "none"}, "notes_on_the_results": {"notes": ["Every transition is moved up by 0.98 eV, which makes the least direct gap 2.64 eV, as in HSE06. That is also its band gap.", "The transition across r²SCAN+rVV10's least direct gap, at Γ, is forbidden or nearly so: its Kane energy 2|p|²/m is under 0.01 eV. The first transition at that point whose mean Kane energy is 1 eV or more lies 1.28 eV higher.", "Direct absorption that is under 1 per μm, but can still matter in a thick piece, begins at the least direct gap of 2.64 eV.", "The polarisations' onsets lie close together: their spread, from where one reaches 1 per μm to where all do, is 0.06 eV.", "Up to 10 eV, the mean ε₂, smoothed, has 5 peaks, of which the lowest in energy and the most prominent are 2.5 at 3.5 eV, 6.1 at 4.5 eV, 5.6 at 7.6 eV and 5.9 at 9.5 eV.", "The mean index rises by 0.1008 from 656 to 486 nm, for an Abbe number of 12.0, which doesn't count, since the crystal absorbs at or near those wavelengths.", "Sunlight (AM1.5G) offers 4.6 mA/cm² above the band gap of 2.64 eV, of which a film 500 nm thick on a mirror, with no reflection at its front, absorbs 1.6. With only the radiative loss of a perfect absorber with that gap, a film's efficiency would be 3.5%.", "The remaining notes are on the crystal's structure and ground state.", "The crystal lies 8 meV per atom above another structure of this formula, one from OQMD in space group I4/mcm."]}, "run_times": {"this_property": ["HSE06 single point with band energies (28 atoms, 3×3×3 k-mesh, bands at 5 k-points): 47 s on 32 vCPUs (AMD EPYC).", "r²SCAN+rVV10 single point with independent-particle optics, 2 runs (28 atoms, 36 k-points): 18 s (1 k-point for the optics, 71 empty bands) and 6.0 min (156 empty bands) on 16 vCPUs (AMD EPYC).", "Together these used 2.1 vCPU-hours."]}}